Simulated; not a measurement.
{"formula": "C5H4ClN3O2", "space_group": "Pnma", "property": "orbital make-up of the electronic states", "method": {"name": "r²SCAN+rVV10, with Löwdin's projections of the states", "program": "our DFT code", "known_error": "In our tests on 61 crystals, our DFT code and VASP agreed within 0.05 eV on a centre and 1 point on a share nine times in ten, but another choice of orbitals often changes a share by 10 to 60% of itself, and typically moves a centre by 0.1 eV, or by 0.3 for an early metal's d and 0.7 for a metal's p."}, "notes": ["Our DFT code projects the states on free atoms' orbitals, made orthogonal by Löwdin's method, and our own script averages over energy, so counts and shares are approximate.", "A shell's centre is the mean energy of the middle 80% of its filled states, over all its element's atoms, and its marks are the means around their 10% and 90% points. Its count includes its share of the bonds, so a formally empty shell has one too.", "Energies are from the valence-band top, and states are counted down to −12 eV. A shell may have gaps between its marks, so its centre is a mean and needn't be a level. Weight in a distant band can pull a mark far out, and the centre too.", "The shares of the highest filled and the lowest empty state are means over any states that are degenerate with them. Those within 0.3 eV can differ, since a flatter band nearby can outweigh that state.", "The rest of the states lies in shells that aren't named, such as most elements' outer s, or in no orbital, as between the atoms.", "The remaining notes are on the crystal's structure and ground state.", "In a crystal of molecules, the gap in r²SCAN+rVV10 was typically 35 to 45% narrower than by G₀W₀ in our tests."], "caution": "Some of these results are doubtful; see the notes after them.", "structure": {"cell": {"a": 14.422, "b": 5.954, "c": 7.21}, "sites": [["C", "4c", 0.074, 0.25, 0.0591], ["C", "4c", 0.0918, 0.25, 0.8731], ["C", "4c", 0.1493, 0.25, 0.1848], ["C", "4c", 0.2387, 0.25, 0.1009], ["C", "4c", 0.2468, 0.25, 0.9076], ["H", "4c", 0.0037, 0.25, 0.1116], ["H", "4c", 0.0651, 0.25, 0.4082], ["H", "4c", 0.1821, 0.25, 0.4633], ["H", "4c", 0.3153, 0.25, 0.8464], ["O", "4c", 0.3159, 0.25, 0.3795], ["O", "4c", 0.397, 0.25, 0.1269], ["N", "4c", 0.1318, 0.25, 0.3658], ["N", "4c", 0.1755, 0.25, 0.7922], ["N", "4c", 0.3217, 0.25, 0.2083], ["Cl", "4c", -0.0023, 0.25, 0.7233]], "relaxed_in": "r²SCAN+rVV10", "starting_structure": "a measured one from the Crystallography Open Database"}, "values": {"filled_shells": {"C 2p": {"electrons_per_atom": 2.5, "centre_eV": -5.12, "lower_mark_eV": -9.6, "upper_mark_eV": -0.7}, "H 1s": {"electrons_per_atom": 0.6, "centre_eV": -6.55, "lower_mark_eV": -10.2, "upper_mark_eV": -3.6}, "O 2p": {"electrons_per_atom": 4.4, "centre_eV": -3.32, "lower_mark_eV": -8.1, "upper_mark_eV": -1.1}, "N 2p": {"electrons_per_atom": 3.1, "centre_eV": -5.15, "lower_mark_eV": -9.0, "upper_mark_eV": -0.5}, "Cl 3p": {"electrons_per_atom": 5.0, "centre_eV": -2.88, "lower_mark_eV": -6.4, "upper_mark_eV": -1.1}}, "shares_within_0.3_eV_of_the_valence_band_top_percent": {"N 2p": 53, "C 2p": 39, "O 2p": 5, "Cl 3p": 3, "the rest": 1}, "shares_within_0.3_eV_of_the_conduction_band_bottom_percent": {"O 2p": 39, "N 2p": 30, "C 2p": 27, "Cl 3p": 2, "the rest": 3}, "shares_of_the_highest_filled_state_percent": {"N 2p": 53, "C 2p": 41, "O 2p": 4, "Cl 3p": 2, "the rest": 1}, "shares_of_the_lowest_empty_state_percent": {"O 2p": 37, "C 2p": 30, "N 2p": 28, "Cl 3p": 1, "the rest": 4}}, "ground_state": {"method": "r²SCAN+rVV10", "program": "our DFT code", "energy_above_hull_meV_per_atom": 429, "magnetic_order": "none"}, "notes_on_the_results": {"notes": ["What a shell has below the lowest energy that is counted, as in the 2s bands of N, O and F, is left out, so its count can be short. That limit may run through a band here, so the marks and centres of H 1s may depend on it.", "The remaining notes are on the crystal's structure and ground state.", "Its volume ends 7% smaller than in the measured structure from which it began. The calculation leaves out thermal and zero-point expansion."]}, "run_times": {"this_property": ["Our DFT code, r²SCAN+rVV10 single point with density of states (60 atoms, 60 k-points, 320-point k-mesh for the density of states): 1.7 min on 16 vCPUs (Intel Xeon)."]}}